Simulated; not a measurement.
{"formula": "KNaMnBr4", "space_group": "P2_1/m", "property": "relaxed structure and formation energy", "method": {"name": "r²SCAN+U+rVV10 (U = 1.7 eV on Mn)", "program": "dft", "known_error": "On oxides and halides with a U in our tests, it missed measured formation enthalpies by 0.03 eV per atom and volumes by 2% on average. Its competing phases and elements may have used any of our builds. Put on one zero, their energies agreed within 0.13 meV per atom in nine of ten, but about one magnetic run in fifty ended in another state."}, "notes": ["A learned potential took the relaxation's first steps, and DFT finished it. No distortion of lower symmetry was looked for, except any that an order of spins or orbitals brings, so the crystal may be unstable against one.", "The hull is built from a list of measured and predicted phases of these elements, in the same method. Most of those were relaxed by a learned potential and then loosely by DFT, which in a few left the potential's cell as it was.", "The energies of the metals with a U, and of O₂, F₂ and Cl₂, each have a shift that is fitted to measured formation enthalpies.", "A label such as Br1 counts that element's sites, in the structure's order.", "The formation energy is relative to bcc K, bcc Na, Mn's fitted energy and solid Br₂.", "Our list of phases has no other structure of this formula, so none was compared.", "Its gap is called direct or indirect in the zone of the magnetic cell, which is twice as large as the crystal's primitive cell and folds its bands.", "In our tests on five chlorides and bromides, the gap in r²SCAN with a U was up to 1.5 eV too narrow.", "r²SCAN+U+rVV10 can choose the wrong magnetic order, or give one to a crystal that really has none."], "structure": {"cell": {"a": 7.1, "b": 7.355, "c": 8.654, "beta": 106.62}, "sites": [["K", "2e", 0.2274, 0.25, 0.0516], ["Na", "2e", 0.2225, 0.25, 0.5585], ["Mn", "2e", 0.7615, 0.25, 0.6747], ["Br", "2e", 0.5354, 0.25, 0.3977], ["Br", "2e", 0.5698, 0.25, 0.8742], ["Br", "4f", -0.0078, 0.4944, 0.271]], "relaxed_in": "r²SCAN+U+rVV10 (U = 1.7 eV on Mn)", "before_relaxation": {"source": "a calculated one from the Alexandria database", "space_group": "P2_1/m", "cell": {"a": 7.288, "b": 7.612, "c": 8.888, "beta": 106.77}, "sites": [["K", "2e", 0.2355, 0.25, 0.0543], ["Na", "2e", 0.2199, 0.25, 0.5549], ["Mn", "2e", 0.7575, 0.25, 0.6746], ["Br", "2e", 0.5388, 0.25, 0.4049], ["Br", "2e", 0.5599, 0.25, 0.8608], ["Br", "4f", 0.0063, 0.5005, 0.2722]]}}, "values": {"formation_energy_eV_per_atom": -1.572, "energy_above_hull_meV_per_atom": 64, "band_gap_eV": 4.03, "gap_is_direct": true, "least_direct_gap_eV": 4.03, "density_g_per_cm3": 3.35, "volume_Å3_per_atom": 30.93, "magnetic_order": "antiferromagnetic", "kind_of_order_is_decided_in_this_method": true, "net_moment_μB_per_formula_unit": 0.0, "dimensions_of_bonding": 3, "is_polar": false, "nearest_neighbours_Å": {"Mn–Br": 2.47, "Na–Br": 2.94, "K–Br": 3.16}, "neighbours": {"K": "8 Br (6 at 3.16 to 3.38 and 2 at 3.93 Å) and 1 Mn at 3.93 Å [1 more Br at 4.48 Å]", "Na": "6 Br at 2.94 to 3.13 Å [NaBr₆ trigonal prism]", "Mn": "4 Br (1 at 2.47, 1 at 2.49 and 2 at 2.52 Å) [MnBr₄ tetrahedron, angles 97 to 114°]", "Br1": "1 Mn at 2.47 Å, 1 Na at 2.94 Å and 1 K at 3.16 Å", "Br2": "1 Mn at 2.49 Å, 1 Na at 3.11 Å and 3 K (1 at 3.22 and 2 at 3.93 Å)", "Br3": "1 Mn at 2.52 Å, 2 Na at 3.05 and 3.13 Å and 2 K at 3.36 and 3.38 Å"}, "shortest_distances_of_other_pairs_Å": {"Na–Mn": 3.67}, "lowest_mixture_of_other_formulas": [{"formula": "KMnBr3", "space_group": "Pnma", "share_of_atoms": 0.714, "formation_energy_eV_per_atom": -1.572, "structure_is_from": "the Materials Project"}, {"formula": "NaBr", "space_group": "Fm-3m", "share_of_atoms": 0.286, "formation_energy_eV_per_atom": -1.8, "structure_is_from": "the Materials Project"}], "energy_above_that_mixture_meV_per_atom": 64}, "notes_on_the_results": {"notes": ["Through its 6 Br, Na shares edges with 2 Na and 2 Mn, and corners with 2 Mn. Through its 4 Br, Mn shares edges with 2 Na, and corners with 2 Na. That count leaves out K.", "Occupations of the d shells' natural orbitals, out of 1 for each spin, with U = 1.7 eV on Mn: Mn, majority 1.00 × 4, 0.99 and minority 0.09, 0.08, 0.07, 0.04 × 2."]}, "run_times": {"relaxation_and_ground_state": ["The learned potential PET-OMat, first guess at the structure, which DFT may not use (14 atoms): 10 s on 4 vCPUs (Intel Xeon).", "r²SCAN+U+rVV10 single point, 5 runs (14 atoms, 24 k-points, spin-polarised): from 17 s to 22 s (both of those: light settings) on 4 vCPUs (Intel Xeon), summing to 99 s.", "r²SCAN+U+rVV10 single point, 11 runs (spin-polarised): from 6 s (28 atoms, 12 k-points, light settings) to 35 s (28 atoms, 48 k-points) on 16 vCPUs, summing to 3.1 min.", "r²SCAN+U+rVV10 relaxation (14 atoms, 24 k-points, spin-polarised, 6 steps): 26 s on 16 vCPUs (Intel Xeon).", "r²SCAN+U+rVV10 single point with band energies, 2 runs (28 atoms, 48 k-points, spin-polarised): 30 s (bands at 5 k-points) and 94 s (bands at 59 k-points) on 16 vCPUs (Intel Xeon).", "Together these used 97 vCPU-minutes."]}}